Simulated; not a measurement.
{"formula": "TaNb6Sb", "space_group": "Amm2", "property": "Mössbauer parameters", "of": {"nucleus": "121Sb"}, "method": {"name": "r²SCAN", "program": "dft", "known_error": "In our tests its isomer shifts missed 16 measured ones by 0.5 mm/s on average, and its quadrupole couplings missed 83 measured ones of various elements, three of them Sb's, by 10% in the median."}, "notes": ["The parameters are for atoms at rest. Velocities are for the γ ray of 37.13 keV. The coupling is eQVzz, for the ground level's tabulated quadrupole moment Q of −543 mb (Stone, IAEA, INDC(NDS)-0833, 2021).", "The isomer shift is against InSb, from the density at the nucleus by a straight line that is fitted to the measured shifts of 16 sites. In our tests that line put InSb itself at +0.47 mm/s, and not at zero. How well it ranks similar crystals hasn't been tested.", "Spin–orbit coupling is left out, which can move the gradients at and beside Ta and Sb. In our tests it moved some heavy elements' by next to nothing, and Bi's in Bi₂Se₃ by over half."], "caution": "The crystal's structure or ground state is in some doubt; see the notes after the results.", "values": {"sites": {"Sb": {"isomer_shift_mm_per_s": 2.92, "quadrupole_coupling_mm_per_s": 2.97, "Vzz_1e21_V_per_m2": -6.78, "asymmetry": 0.27, "Vzz_axis": "along c"}}}, "structure": {"cell": {"a": 4.714, "b": 6.622, "c": 9.382}, "sites": [["Ta", "2a", 0, 0, 0], ["Nb", "2a", 0, 0, 0.4847], ["Nb", "2b", 0.5, 0, 0.744], ["Nb", "4d", 0, 0.2302, 0.7424], ["Nb", "4e", 0.5, 0.2502, 0.9937], ["Sb", "2b", 0.5, 0, 0.2438]], "relaxed_in": "r²SCAN", "starting_structure": "a calculated one from the Alexandria database"}, "ground_state": {"method": "r²SCAN", "program": "dft", "energy_above_hull_meV_per_atom": 76, "magnetic_order": "none"}, "notes_on_the_results": {"notes": ["By Löwdin's projections, Sb's valence shell holds 1.37 s and 3.50 p electrons, of which the p orbital along the axis of Vzz holds 1.19 electrons, and the two across it 1.15 each on average. These counts move charge from anions to cations, so they compare only between sites with like neighbours, and to about 0.03 electron. In our tests an imbalance of under 0.2 electron followed the gradient poorly. In a few test crystals an s electron was worth about −19 mm/s of shift, and a p electron +1.", "The remaining notes are on the crystal's structure and ground state.", "The crystal lies 76 meV per atom above another structure of this formula, one built by analogy with a form of TaNb₆Sn, in space group Pm-3."]}, "run_times": {"this_property": ["r²SCAN single point with electric field gradients, 2 runs (8 atoms): 28 s (1,344 k-points) and 50 s (2,744 k-points) on 16 vCPUs (Intel Xeon).", "r²SCAN single point (8 atoms, 648 k-points): 33 s on 4 vCPUs (Intel Xeon).", "Together these used 23 vCPU-minutes."]}}